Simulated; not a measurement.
{"formula": "C24H28B2N16O2Sr", "space_group": "P-1", "property": "electric field gradients and quadrupole couplings", "method": {"name": "r²SCAN+rVV10", "program": "dft", "known_error": "In our tests on 74 crystals, 83 quadrupole couplings of various elements lay typically 10% from the measured ones, and within 25% four times in five, though small ones can be far off."}, "notes": ["The gradients are for atoms at rest. Vzz is the tensor's principal value of largest size. A coupling is the size of eQVzz/h, for the isotope's tabulated quadrupole moment Q (Stone, IAEA, INDC(NDS)-0833, 2021). A site's number counts its element's sites in the structure's order.", "Our tests had no ²H, and no ¹⁴N in a molecule. Where water or a CH₃, NH₃ or NH₄ group turns, a measured coupling is an average, and can be far smaller.", "The remaining notes are on the crystal's structure and ground state.", "The gap in r²SCAN+rVV10 is typically 20 to 30% too narrow, by our tests."], "caution": "Some of these results are doubtful; see the notes after them.", "values": {"sites": {"Sr": {"Vzz_1e21_V_per_m2": 6.27, "asymmetry": 0.87, "isotope": "87Sr", "quadrupole_coupling_size_MHz": 46.2, "highest_NQR_line_MHz": 7.21}, "B": {"Vzz_1e21_V_per_m2": -0.059, "asymmetry": 0.58, "Vzz_axis": "at 23° to its shortest bond (to N)", "isotope": "11B", "quadrupole_coupling_size_MHz": 0.058, "highest_NQR_line_MHz": 0.031}, "C1": {"Vzz_1e21_V_per_m2": -1.9, "asymmetry": 0.27}, "C2": {"Vzz_1e21_V_per_m2": -2.43, "asymmetry": 0.39}, "C3": {"Vzz_1e21_V_per_m2": -2.18, "asymmetry": 0.53}, "C4": {"Vzz_1e21_V_per_m2": -1.97, "asymmetry": 0.21}, "C5": {"Vzz_1e21_V_per_m2": -1.85, "asymmetry": 0.07}, "C6": {"Vzz_1e21_V_per_m2": -1.98, "asymmetry": 0.1}, "C7": {"Vzz_1e21_V_per_m2": -1.84, "asymmetry": 0.29}, "C8": {"Vzz_1e21_V_per_m2": -2.2, "asymmetry": 0.52}, "C9": {"Vzz_1e21_V_per_m2": -1.95, "asymmetry": 0.07}, "C10": {"Vzz_1e21_V_per_m2": -1.83, "asymmetry": 0.29}, "C11": {"Vzz_1e21_V_per_m2": -2.3, "asymmetry": 0.38}, "C12": {"Vzz_1e21_V_per_m2": -1.89, "asymmetry": 0.12}, "O": {"Vzz_1e21_V_per_m2": -11.5, "asymmetry": 0.86, "isotope": "17O", "quadrupole_coupling_size_MHz": 7.11, "highest_NQR_line_MHz": 1.92}, "N1": {"Vzz_1e21_V_per_m2": -7.25, "asymmetry": 0.11, "isotope": "14N", "quadrupole_coupling_size_MHz": 3.58, "highest_NQR_line_MHz": 2.78}, "N2": {"Vzz_1e21_V_per_m2": -7.33, "asymmetry": 0.11, "isotope": "14N", "quadrupole_coupling_size_MHz": 3.62, "highest_NQR_line_MHz": 2.82}, "N3": {"Vzz_1e21_V_per_m2": 3.33, "asymmetry": 0.66, "isotope": "14N", "quadrupole_coupling_size_MHz": 1.65, "highest_NQR_line_MHz": 1.51}, "N4": {"Vzz_1e21_V_per_m2": 3.36, "asymmetry": 0.63, "isotope": "14N", "quadrupole_coupling_size_MHz": 1.66, "highest_NQR_line_MHz": 1.51}, "N5": {"Vzz_1e21_V_per_m2": 3.34, "asymmetry": 0.61, "isotope": "14N", "quadrupole_coupling_size_MHz": 1.65, "highest_NQR_line_MHz": 1.49}, "N6": {"Vzz_1e21_V_per_m2": -7.24, "asymmetry": 0.09, "isotope": "14N", "quadrupole_coupling_size_MHz": 3.58, "highest_NQR_line_MHz": 2.76}, "N7": {"Vzz_1e21_V_per_m2": -7.26, "asymmetry": 0.1, "isotope": "14N", "quadrupole_coupling_size_MHz": 3.59, "highest_NQR_line_MHz": 2.78}, "N8": {"Vzz_1e21_V_per_m2": 3.39, "asymmetry": 0.64, "isotope": "14N", "quadrupole_coupling_size_MHz": 1.67, "highest_NQR_line_MHz": 1.52}, "H1": {"Vzz_1e21_V_per_m2": 3.0, "asymmetry": 0.09, "isotope": "2H", "quadrupole_coupling_size_MHz": 0.207, "highest_NQR_line_MHz": 0.16}, "H2": {"Vzz_1e21_V_per_m2": 2.96, "asymmetry": 0.08, "isotope": "2H", "quadrupole_coupling_size_MHz": 0.205, "highest_NQR_line_MHz": 0.158}, "H3": {"Vzz_1e21_V_per_m2": 2.93, "asymmetry": 0.09, "isotope": "2H", "quadrupole_coupling_size_MHz": 0.202, "highest_NQR_line_MHz": 0.157}, "H4": {"Vzz_1e21_V_per_m2": 2.97, "asymmetry": 0.07, "isotope": "2H", "quadrupole_coupling_size_MHz": 0.206, "highest_NQR_line_MHz": 0.158}, "H5": {"Vzz_1e21_V_per_m2": 2.95, "asymmetry": 0.08, "isotope": "2H", "quadrupole_coupling_size_MHz": 0.204, "highest_NQR_line_MHz": 0.157}, "H6": {"Vzz_1e21_V_per_m2": 2.9, "asymmetry": 0.1, "isotope": "2H", "quadrupole_coupling_size_MHz": 0.2, "highest_NQR_line_MHz": 0.155}, "H7": {"Vzz_1e21_V_per_m2": 2.84, "asymmetry": 0.1, "isotope": "2H", "quadrupole_coupling_size_MHz": 0.196, "highest_NQR_line_MHz": 0.152}, "H8": {"Vzz_1e21_V_per_m2": 2.99, "asymmetry": 0.1, "isotope": "2H", "quadrupole_coupling_size_MHz": 0.207, "highest_NQR_line_MHz": 0.16}, "H9": {"Vzz_1e21_V_per_m2": 2.89, "asymmetry": 0.1, "isotope": "2H", "quadrupole_coupling_size_MHz": 0.2, "highest_NQR_line_MHz": 0.155}, "H10": {"Vzz_1e21_V_per_m2": 2.84, "asymmetry": 0.15, "isotope": "2H", "quadrupole_coupling_size_MHz": 0.196, "highest_NQR_line_MHz": 0.154}, "H11": {"Vzz_1e21_V_per_m2": 2.86, "asymmetry": 0.1, "isotope": "2H", "quadrupole_coupling_size_MHz": 0.198, "highest_NQR_line_MHz": 0.153}, "H12": {"Vzz_1e21_V_per_m2": 2.93, "asymmetry": 0.09, "isotope": "2H", "quadrupole_coupling_size_MHz": 0.202, "highest_NQR_line_MHz": 0.156}, "H13": {"Vzz_1e21_V_per_m2": 2.91, "asymmetry": 0.13, "isotope": "2H", "quadrupole_coupling_size_MHz": 0.201, "highest_NQR_line_MHz": 0.158}, "H14": {"Vzz_1e21_V_per_m2": 2.93, "asymmetry": 0.08, "isotope": "2H", "quadrupole_coupling_size_MHz": 0.203, "highest_NQR_line_MHz": 0.156}}}, "structure": {"cell": {"a": 9.209, "b": 9.672, "c": 10.364, "alpha": 94.91, "beta": 106.8, "gamma": 117.22}, "sites": [["Sr", "1a", 0, 0, 0], ["B", "2i", 0.2636, 0.6243, 0.3579], ["C", "2i", 0.0159, 0.187, 0.327], ["C", "2i", 0.0522, 0.4477, 0.803], ["C", "2i", 0.0621, 0.3401, 0.3863], ["C", "2i", 0.1195, 0.3673, 0.8787], ["C", "2i", 0.1598, 0.7908, 0.2148], ["C", "2i", 0.2123, 0.3463, 0.256], ["C", "2i", 0.3043, 0.2383, 0.6727], ["C", "2i", 0.3252, 0.8507, 0.5573], ["C", "2i", 0.3664, 0.6595, 0.6255], ["C", "2i", 0.3885, 0.8847, 0.6997], ["C", "2i", 0.4034, 0.2645, 0.5913], ["C", "2i", 0.4357, 0.6942, 0.1922], ["O", "2i", 0.3095, 0.1639, 0.0235], ["N", "2i", 0.0148, 0.7827, 0.1327], ["N", "2i", 0.1112, 0.1918, 0.2453], ["N", "2i", 0.1275, 0.6541, 0.2567], ["N", "2i", 0.1886, 0.4422, 0.3407], ["N", "2i", 0.3097, 0.7051, 0.5097], ["N", "2i", 0.4066, 0.2644, 0.8084], ["N", "2i", 0.4142, 0.7642, 0.7417], ["N", "2i", 0.4298, 0.6929, 0.3215], ["H", "2i", 0.0164, 0.3842, 0.4556], ["H", "2i", 0.0796, 0.9251, 0.6626], ["H", "2i", 0.1163, 0.5663, 0.787], ["H", "2i", 0.1676, 0.2039, 0.6424], ["H", "2i", 0.2549, 0.406, 0.9383], ["H", "2i", 0.3028, 0.392, 0.2027], ["H", "2i", 0.2908, 0.8934, 0.2461], ["H", "2i", 0.2881, 0.9151, 0.4873], ["H", "2i", 0.3222, 0.6638, 0.1016], ["H", "2i", 0.346, 0.2042, 0.9465], ["H", "2i", 0.3702, 0.5492, 0.6205], ["H", "2i", 0.3698, 0.2554, 0.4811], ["H", "2i", 0.4188, 0.1963, 0.1036], ["H", "2i", 0.4128, 0.9857, 0.7738]], "relaxed_in": "r²SCAN+rVV10", "starting_structure": "a measured one from the Crystallography Open Database"}, "ground_state": {"method": "r²SCAN+rVV10", "program": "dft", "energy_above_hull_meV_per_atom": 175, "magnetic_order": "none"}, "notes_on_the_results": {"notes": ["By Löwdin's projections, B's p orbital along the axis of Vzz holds 0.65 electrons, and the two across it 0.64 each on average. These counts move charge from anions to cations, so they compare only between sites with like neighbours, and to about 0.03 electron. In our tests an imbalance of under 0.2 electron followed the gradient poorly.", "Where the asymmetry is near 1, Vzz's sign and axis say little."]}, "run_times": {"this_property": ["r²SCAN+rVV10 single point with electric field gradients (73 atoms, 60 k-points): 33 s on 16 vCPUs (AMD EPYC).", "r²SCAN+rVV10 single point (73 atoms, 60 k-points): 64 s on 16 vCPUs (AMD EPYC).", "Together these used 26 vCPU-minutes."]}}